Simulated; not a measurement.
{"formula": "LaAgSb2", "space_group": "P4/nmm", "property": "relaxed structure and ground state", "method": {"name": "vdW-DF2", "program": "VASP 6.6.1", "in_general": "The crystal is relaxed with density functional theory in VASP, a plane-wave PAW code, using vdW-DF2, a nonlocal van der Waals functional, with spin. DFT starts from a learned potential's guess (PET-MAD or PET-OMat) where that lies near the starting structure, and from the starting structure too where the guess goes far. A few collinear magnetic orders are tried wherever a moment survives, and the relaxation keeps the starting symmetry unless such an order lowers it. All this is at 0 K, for perfectly ordered crystals, without zero-point energy, spin–orbit coupling or a Hubbard U. VASP gives the energies, forces and stresses, and our own optimiser moves the atoms and the cell, with the stress corrected for the finite cutoff."}, "structure": {"origin_choice": 2, "cell": {"a": 4.598, "c": 11.361}, "sites": [["La", "2c", 0.25, 0.25, 0.2624], ["Ag", "2a", 0.75, 0.25, 0], ["Sb", "2b", 0.75, 0.25, 0.5], ["Sb", "2c", 0.25, 0.25, 0.8257]], "relaxed_in": "vdW-DF2", "starting_structure": "a calculated one from the Materials Project", "before_relaxation": {"space_group": "P4/nmm", "origin_choice": 2, "cell": {"a": 4.403, "c": 11.067}, "sites": [["La", "2c", 0.25, 0.25, 0.263], ["Ag", "2a", 0.75, 0.25, 0], ["Sb", "2b", 0.75, 0.25, 0.5], ["Sb", "2c", 0.25, 0.25, 0.8333]]}}, "values": {"volume_Å3_per_atom": 30.02, "density_g_per_cm3": 6.78, "formation_energy_eV_per_atom": -0.641, "band_gap_eV": 0.0, "magnetic_order": "none"}, "notes_on_the_results": {"notes": ["Relaxed LaAgSb₂: space group P4/nmm, 8 atoms in the primitive cell, 30.02 Å³ per atom, 6.78 g/cm³", "Neighbours: La has 8 Sb (4 at 3.40 and 4 at 3.55 Å) and 4 Ag at 3.76 Å [distorted cuboctahedron]. Ag has 4 Sb at 3.03 Å, 4 Ag at 3.25 Å and 4 La at 3.76 Å. Sb1 has 4 Sb at 3.25 Å and 4 La at 3.55 Å. Sb2 has 4 Ag at 3.03 Å and 4 La at 3.40 Å.", "Formation energy: −0.641 eV per atom, from double hcp La (space group P6_3/mmc), fcc Ag (space group Fm-3m) and rhombohedral Sb (space group R-3m).", "Magnetism: no moments. No lower state came from starting with parallel spins.", "Band gap (vdW-DF2): none, so it is a metal. The density of states at the Fermi level, averaged over about 0.1 eV, is 0.33 per eV per atom."]}, "run_times": {"this_calculation": ["VASP, vdW-DF2 single point, 4 runs (8 atoms): from 80 s (18 k-points, spin-polarised, light settings) to 2.7 min (100 k-points, spin-polarised, light settings) on 16 vCPUs (AMD EPYC), summing to 7.8 min.", "The learned potential PET-OMat, finite-difference Hessian to precondition DFT's relaxation (8 atoms): 9 s on 4 vCPUs (Intel Xeon).", "VASP, vdW-DF2 relaxation (8 atoms, 100 k-points, 3 steps): 4.6 min on 16 vCPUs (AMD EPYC).", "VASP, vdW-DF2 single point with band energies (8 atoms, 196 k-points, bands at 69 k-points): 5.6 min on 16 vCPUs (AMD EPYC).", "Together these used 4.8 vCPU-hours."]}}